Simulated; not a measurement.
{"material": "amorphous Si₈₅B₁₅ oxynitride with 50% N", "nominal_atomic_percent": {"B": 5.91, "N": 30.31, "O": 30.31, "Si": 33.46}, "how_its_cells_were_made": "The learned potential PET-MAD-S 1.6 cooled 6 melts of about 100 atoms (starting temperature 3900 to 4400 K) at 110 to 120 K/ps, with its pressure corrected to DFT's, to 45% of their starting temperature, and then to 300 K in a few ps. VASP, in r²SCAN+rVV10 without spin, then relaxed each glass's atoms and volume at 0 K. Springs kept the hot anions from pairing. So fast a quench leaves more disorder than a real glass has, and the composition may really crystallise or unmix.", "caution": "Some of these results are doubtful; see the notes after them.", "cell": "Number 3 of 6. One cell's values scatter about the glass's.", "atoms_in_the_cell": {"B": 6, "N": 30, "O": 30, "Si": 33}, "structure": {"method": "A learned potential's quench, last relaxed in r²SCAN+rVV10 by our DFT code.", "cubic_cell_side_angstrom": 10.715, "positions_angstrom": {"B": [[6.28, 6.53, 5.77], [1.48, 8.17, 4.43], [1.31, 1.24, 9.68], [7.92, 4.29, 0.32], [0.29, 5.47, 8.86], [5.15, 7.05, 1.08]], "N": [[2.22, 2.22, 9.26], [0.87, 9.04, 10.62], [3.3, 4.68, 8.85], [2.65, 5.01, 1.85], [5.14, 6.08, 5.01], [10.18, 8.41, 8.44], [7.62, 5.95, 5.53], [7.1, 3.49, 7.37], [9.53, 2.39, 8.17], [0.81, 7.1, 1.61], [6.72, 3.66, 4.65], [7.81, 3.26, 10.23], [0.63, 4.64, 7.85], [9.79, 10.51, 6.57], [6.97, 1.19, 8.45], [9.17, 8.34, 5.68], [5.11, 9.61, 8.35], [0.59, 0.38, 8.79], [2.55, 5.87, 6.21], [8.06, 5.27, 1.18], [2.68, 3.09, 6.56], [2.53, 9.94, 2.32], [4.88, 5.81, 0.29], [3.92, 7.58, 1.68], [7.26, 10.24, 2.31], [1.1, 9.54, 4.69], [8.91, 7.04, 3.11], [6.49, 7.69, 1.25], [2.82, 7.75, 4.1], [4.55, 2.33, 8.37]], "O": [[4.64, 7.05, 8.64], [9.34, 4.08, 5.96], [1.16, 0.88, 0.46], [5.15, 10.17, 1.2], [0.4, 2.12, 6.42], [2.81, 1.11, 4.57], [7.92, 1.36, 4.14], [3.04, 0.33, 7.41], [9.53, 10.15, 3.67], [0.66, 3.13, 1.46], [9.11, 7.77, 0.6], [4.16, 3.23, 0.42], [0.49, 7.2, 4.36], [4.88, 9.5, 3.64], [1.69, 3.37, 3.91], [7.64, 9.36, 7.78], [3.14, 10.38, 10.2], [5.31, 4.64, 2.56], [5.49, 1.39, 3.33], [4.15, 3.47, 4.45], [7.17, 9.84, 10.23], [9.35, 1.24, 1.75], [2.53, 6.76, 10.33], [2.25, 8.9, 8.35], [0.01, 6.18, 9.88], [5.78, 1.5, 5.95], [0.78, 1.03, 3.04], [3.98, 8.19, 6.33], [6.33, 7.47, 6.74], [0.05, 5.02, 3.03]], "Si": [[3.86, 6.09, 9.63], [1.32, 4.15, 2.56], [6.7, 10.26, 8.73], [3.43, 9.99, 8.61], [6.61, 9.4, 0.94], [3.64, 8.69, 2.93], [5.98, 2.16, 7.45], [6.46, 1.97, 4.53], [5.63, 10.62, 2.71], [2.45, 6.63, 1.26], [8.62, 7.06, 4.78], [10.4, 1.05, 7.49], [4.28, 4.59, 1.33], [5.32, 4.55, 4.18], [5.05, 8.11, 7.51], [0.74, 9.32, 8.9], [3.56, 6.88, 5.43], [10.61, 6.61, 2.97], [3.67, 3.17, 9.59], [10.32, 3.42, 7.07], [8.04, 6.85, 1.5], [2.03, 10.05, 0.66], [7.71, 4.25, 5.94], [2.43, 4.68, 7.28], [10.12, 9.71, 5.09], [2.8, 2.74, 4.88], [8.52, 0.43, 2.93], [7.95, 2.62, 8.75], [3.02, 1.9, 7.7], [0.2, 1.61, 1.68], [10.66, 7.62, 0.18], [9.14, 9.03, 7.31], [1.86, 0.07, 3.73]]}}, "density": {"method": "The volume that VASP's r²SCAN+rVV10 gave after the learned potential's quench.", "known_error": "It was 4% from the measured density (root mean square) in 45 oxide glasses and dense films.", "g_per_cm3": 2.55}, "thermal_conductivity": {"method": "Calculated by the harmonic theory of Allen and Feldman, in r²SCAN+rVV10 without spin, by our plane-wave PAW DFT code. That relaxed the cell's atoms again at its volume, to 0.003 eV/Å, and found its force constants by perturbation theory, at 500 eV and Γ. They were interpolated to 4×4×4 wavevectors, with the long-ranged forces of the Born charges. A mode's diffusivity sums its couplings to the others by the heat flux, and we gave that sum's delta function a Gaussian's standard deviation of 1.8 meV, which is four spacings of the lower half of the modes. The modes have Bose–Einstein statistics, and the structure is frozen at every temperature. Anharmonicity, the long free paths of sound waves, any electrons' heat and a film's interfaces are left out.", "known_error": "It usually reads low, and it failed its check on films. For about 55 bulk oxide glasses at room temperature, it gave a median 0.8 of the measured value, and 0.65 to 1.1 for eight in ten. About a quarter of those were measured as diffusivities, which we multiplied by our own heat capacities. For 19 oxide and nitride films the median was 0.8 too, but that range was 0.5 to 1.6, and it predicted the changes between one laboratory's films no better than assuming none. In–Zn and In–Ga–Zn oxides read 0.45 to 0.75, and no oxide of Hf or Zr could be checked. Other temperatures are nearly unchecked, and the cold values can be much lower still, as Si₃N₄'s was at 100 K.", "at_300_k_w_per_m_k": 1.07, "along_x_y_and_z_at_300_k_w_per_m_k": [1.03, 1.08, 1.09], "by_temperature_w_per_m_k": {"100 K": 0.441, "150 K": 0.671, "200 K": 0.843, "250 K": 0.971, "300 K": 1.07, "400 K": 1.2, "500 K": 1.29, "600 K": 1.34}}, "dielectric_response": {"method": "Perturbation theory in r²SCAN+rVV10 by our DFT code, on a shifted 2×2×2 mesh, with the ions' part from the harmonic modes at Γ. One soft mode can dominate that part in a cell.", "known_error": "These weren't themselves checked against measurements. In 356 oxide cells both constants were a median 2% above those of a method in VASP, whose static constant erred by about 25% against measured oxides. That one was 1.6 to 1.8 times too high for five of nine films with much La or Zr, and only 0.4 to 0.6 of the four highest measured constants, those of Nb₂O₅, SrTa₂O₆, LaLuO₃ and a bismuth borate.", "electronic_dielectric_constant": 3.01, "static_dielectric_constant": 6.02, "mean_born_charges_e": {"B": 2.01, "N": -2.19, "O": -1.8, "Si": 3.26}}, "notes_on_the_results": {"caution": ["In this cell, as last relaxed in r²SCAN+rVV10 by our DFT code, boron has only two neighbours within 2 Å at 2 of 6 sites. The learned potential's fast quench often leaves such atoms, which a real glass needn't have. In r²SCAN+rVV10, cells with them typically have a harmonic mode at 1,800 to 2,100 cm⁻¹, which cells without them lack."]}, "run_times": ["r²SCAN+rVV10 relaxation, perturbation theory with a field and Allen–Feldman sums in our DFT code (99 atoms): 406 s on 16 vCPUs (AMD EPYC)."]}